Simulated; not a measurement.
{"formula": "BaZnSn", "space_group": "P6_3/mmc", "property": "Bader charges", "method": {"name": "r²SCAN, with Bader's analysis of the density", "program": "our DFT code", "known_error": "In our tests on over 100 crystals, our DFT code's and VASP's mean charges of an element differed by 0.01 e in the median, and by about 0.3 e at most, in perchlorates, where our DFT code's match a calculation with all the electrons."}, "notes": ["A Bader charge is not an oxidation state: in a salt it's usually smaller, and in an alloy it also counts how the atoms share the space.", "Our own script averages the atoms' charges, and gives any maximum of the density on a bond between two like atoms of a non-metal or metalloid to those atoms.", "Electrons between the atoms, as in an electride, count as an atom's unless the density has a maximum there.", "The values leave out spin–orbit coupling."], "structure": {"cell": {"a": 4.692, "c": 9.976}, "sites": [["Ba", "2a", 0, 0, 0], ["Zn", "2c", "1/3", "2/3", 0.25], ["Sn", "2d", "1/3", "2/3", 0.75]], "relaxed_in": "r²SCAN", "starting_structure": "a measured one from the Crystallography Open Database"}, "values": {"mean_charges_e": {"Ba": 1.28, "Zn": -0.22, "Sn": -1.06}, "mean_basin_volumes_Å3": {"Ba": 30.0, "Zn": 24.3, "Sn": 40.8}}, "ground_state": {"method": "r²SCAN", "program": "our DFT code", "energy_above_hull_meV_per_atom": 0, "magnetic_order": "none"}, "run_times": {"this_property": ["Our DFT code, r²SCAN single point with Bader charges (6 atoms, 605 k-points): 10 s on 4 vCPUs (AMD EPYC)."]}}